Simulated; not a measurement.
{"formula": "Y2FeIrO7", "space_group": "Imma", "property": "relaxed structure and formation energy", "method": {"name": "r²SCAN+U (U = 2.5 eV on Fe)", "program": "dft", "known_error": "On oxides and halides with a U in our tests, it missed measured formation enthalpies by 0.03 eV per atom and volumes by 1% on average. Its competing phases and elements may have used one too. Put on one zero, their energies agreed within 0.13 meV per atom in nine of ten, but about one magnetic run in fifty ended in another state."}, "notes": ["A learned potential took the relaxation's first steps, and DFT finished it. No distortion of lower symmetry was looked for, except any that an order of spins or orbitals brings, so the crystal may be unstable against one.", "The values with spin–orbit coupling rest on a further run, with no atom moved and the spins started along c. All the others leave it out.", "The hull is built from a list of measured and predicted phases of these elements, in the same method. Most of those were relaxed by a learned potential and then loosely by DFT, which in a few left the potential's cell as it was.", "The energies of the metals with a U, and of O₂, F₂ and Cl₂, each have a shift that is fitted to measured formation enthalpies.", "A label such as Y1 counts that element's sites, in the structure's order.", "The formation energy is relative to hcp Y (ferromagnetic in r²SCAN, unlike the real metal; the moments lower that metal by about 40 meV per Y atom), Fe's fitted energy, fcc Ir and O₂'s fitted energy.", "Our list of phases has no other structure of this formula, so none was compared.", "The magnetic orders were compared without spin–orbit coupling, which is strong on Ir, and can change which is lowest.", "r²SCAN+U can choose the wrong magnetic order, or give one to a crystal that really has none."], "caution": "Some of these results are doubtful; see the notes after them.", "values": {"formation_energy_eV_per_atom": -2.523, "energy_above_hull_meV_per_atom": 0, "band_gap_eV": 0.0, "states_at_fermi_level_per_eV_per_atom": 0.09, "unenhanced_sommerfeld_coefficient_mJ_per_K2_per_mol_of_atoms": 0.2, "density_g_per_cm3": 6.84, "volume_Å3_per_atom": 11.87, "magnetic_order": "ferrimagnetic", "kind_of_order_is_decided_in_this_method": false, "net_moment_μB_per_formula_unit": 3.0, "formation_energy_with_spin_orbit_eV_per_atom": -2.53, "band_gap_with_spin_orbit_eV": 0.0, "states_at_fermi_level_with_spin_orbit_per_eV_per_atom": 0.26, "dimensions_of_bonding": 3, "is_polar": false, "nearest_neighbours_Å": {"Ir–O": 1.95, "Fe–O": 2.0, "Y–O": 2.19}, "neighbours": {"Y1 and Y2": "8 O at 2.19 to 2.48 Å", "Fe": "6 O (2 at 2.00 and 4 at 2.03 Å) [FeO₆ octahedron, angles 81 to 99°]", "Ir": "6 O (4 at 1.95 and 2 at 1.99 Å) [IrO₆ octahedron, angles 81 to 99°]", "O1": "4 Y (2 at 2.19 and 2 at 2.21 Å)", "O2": "2 Ir at 1.99 Å (129° apart) and 2 Y at 2.46 Å", "O3": "2 Fe at 2.00 Å (127° apart) and 2 Y at 2.44 Å", "O4": "1 Ir at 1.95 Å, 1 Fe at 2.03 Å (Ir–O–Fe 129°) and 2 Y at 2.43 and 2.48 Å"}, "shortest_distances_of_other_pairs_Å": {"Y–Y": 3.58, "Y–Ir": 3.58, "Fe–Fe": 3.58, "Y–Fe": 3.59, "Fe–Ir": 3.59, "Ir–Ir": 3.59}, "lowest_mixture_of_other_formulas": [{"formula": "Y6IrO12", "space_group": "R-3", "share_of_atoms": 0.466, "formation_energy_eV_per_atom": -3.351, "structure_is_from": "Alexandria"}, {"formula": "FeIr2O6", "space_group": "P4_2/mnm", "share_of_atoms": 0.299, "formation_energy_eV_per_atom": -1.194, "structure_is_from": "our own calculations"}, {"formula": "Y3Fe5O12", "space_group": "Ia-3d", "share_of_atoms": 0.231, "formation_energy_eV_per_atom": -2.583, "structure_is_from": "the Materials Project"}, {"formula": "O2", "share_of_atoms": 0.004}], "energy_above_that_mixture_meV_per_atom": -8}, "structure": {"cell": {"a": 7.151, "b": 7.187, "c": 10.158}, "sites": [["Y", "4a", 0, 0, 0], ["Y", "4c", 0.25, 0.25, 0.25], ["Fe", "4d", 0.25, 0.25, 0.75], ["Ir", "4b", 0, 0, 0.5], ["O", "4e", 0, 0.25, 0.126], ["O", "4e", 0, 0.25, 0.4158], ["O", "4e", 0, 0.25, 0.8377], ["O", "16j", 0.2041, 0.0351, 0.625]], "relaxed_in": "r²SCAN+U (U = 2.5 eV on Fe)", "before_relaxation": {"source": "a guess, made by putting other elements into another crystal's structure, and relaxing or resizing it with learned potentials", "space_group": "Imma", "cell": {"a": 7.137, "b": 7.188, "c": 10.162}, "sites": [["Y", "4a", 0, 0, 0], ["Y", "4c", 0.25, 0.25, 0.25], ["Fe", "4d", 0.25, 0.25, 0.75], ["Ir", "4b", 0, 0, 0.5], ["O", "4e", 0, 0.25, 0.124], ["O", "4e", 0, 0.25, 0.413], ["O", "4e", 0, 0.25, 0.8289], ["O", "16j", 0.2072, 0.0375, 0.6256]]}}, "notes_on_the_results": {"notes": ["The states at the Fermi level are averaged over about 0.1 eV. Its bands overlap so little that this average may be what gives it most of them, so they and the Sommerfeld coefficient are only rough.", "Through its 8 O, Y1 shares edges with 6 Y, 4 Fe and 2 Ir. Through its 8 O, Y2 shares edges with 6 Y, 2 Fe and 4 Ir. Through its 6 O, Fe shares edges with 6 Y, and corners with 2 Fe (Fe–O–Fe 127°) and 4 Ir. Through its 6 O, Ir shares edges with 6 Y, and corners with 4 Fe and 2 Ir (Ir–O–Ir 129°).", "The relaxed crystal is itself among the listed phases, one built by analogy with a form of Y₂FeSbO₇.", "The magnetic order is undecided, since the lowest states are too close to rank with confidence.", "Occupations of the d shells' natural orbitals, out of 1 for each spin, with U = 2.5 eV on Fe: Fe, majority 1.00 × 2, 0.99, 0.97 × 2 and minority 0.29, 0.26, 0.09 × 2, 0.06.", "The electrons with a U may settle in several states, and this is the lowest that a search found in this cell.", "It has no gap, as the valence and conduction bands overlap, by at least 0.03 eV.", "With spin–orbit coupling it has no gap, as the valence and conduction bands, of both spins together, overlap by at least 0.14 eV. Without it there is none, as they overlap by at least 0.03 eV. The two overlaps come from different k-points, so a change in them needn't all be the coupling's.", "The crystal comes out as a metal with its U, which suits insulators: a U favours moments, and an order of charges or orbitals that would open a gap can be missed."]}, "run_times": {"relaxation_and_ground_state": ["The learned potential PET-OMat, first guess at the structure, which DFT may not use (22 atoms): 11 s on 4 vCPUs (AMD EPYC).", "r²SCAN+U single point, 9 runs (22 atoms): from 11 s (3×3×3 k-mesh, spin-polarised, light settings) to 37 s (48 k-points, spin-polarised) on 4 vCPUs (AMD EPYC), summing to 3.2 min.", "r²SCAN+U single point, 14 runs (spin-polarised): from 9 s (22 atoms, 72 k-points, light settings) to 93 s (44 atoms, 192 k-points) on 16 vCPUs, summing to 9.0 min.", "r²SCAN+U search for the lowest filling of the orbitals, 2 runs (22 atoms, 2×2×2 k-mesh, spin-polarised, light settings): 13 s to 1.9 min each on 4 vCPUs (AMD EPYC).", "r²SCAN+U relaxation, 4 runs (spin-polarised): from 21 s (22 atoms, 144 k-points, 5 steps) to 75 s (44 atoms, 32 k-points, 7 steps) on 16 vCPUs, summing to 2.8 min.", "r²SCAN+U single point with band energies, 5 runs (22 atoms, 384 k-points, spin-polarised): from 27 s (bands at 35 k-points) to 60 s (bands at 153 k-points) on 16 vCPUs, summing to 3.3 min.", "r²SCAN+U single point with density of states (22 atoms, 4×4×4 k-mesh, 8×8×8 k-mesh for the density of states, spin-polarised): 46 s on 16 vCPUs (AMD EPYC).", "r²SCAN+U+SOC single point with density of states (22 atoms, 4×4×4 k-mesh, 8×8×8 k-mesh for the density of states): 4.9 min on 16 vCPUs (AMD EPYC).", "r²SCAN+U+SOC single point with band energies (22 atoms, 4×4×4 k-mesh, bands at 16 k-points): 1.9 min on 16 vCPUs (AMD EPYC).", "Together these used 6.4 vCPU-hours."]}}